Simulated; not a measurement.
{"formula": "YPdAg2", "space_group": "I4/mmm", "property": "plasma frequency and Fermi velocity", "method": {"name": "r²SCAN", "program": "The DFT code and BoltzTraP2 26.3.1", "known_error": "In our tests on 28 metals, its plasma frequencies missed the measured ones by 13% in the median and were mostly too high, most of all in the magnets Fe and FeSn, at 1.7 and 2.6 times the measured."}, "notes": ["BoltzTraP2 interpolated the bands from 264 irreducible k-points. The sums over the Fermi surface are at 300 K, without spin–orbit coupling. The plasma frequency is Drude's, unscreened. All electrons are taken to have one mean free path λ, which isn't calculated. Correlations that make electrons heavier are left out."], "structure": {"cell": {"a": 4.053, "c": 9.184}, "sites": [["Y", "2a", 0, 0, 0], ["Pd", "2b", 0, 0, 0.5], ["Ag", "4d", 0, 0.5, 0.25]], "relaxed_in": "r²SCAN", "starting_structure": "a calculated one from the Alexandria database"}, "values": {"plasma_frequency_eV": 4.73, "rms_fermi_velocity_1e5_m_per_s": 7.11, "resistivity_times_mean_free_path_1e-16_ohm_m2": 17.1, "lowest_plasma_frequency_eV": 4.04, "highest_plasma_frequency_eV": 5.04, "resistivity_times_mean_free_path_along_best_axis_1e-16_ohm_m2": 15.5, "resistivity_times_mean_free_path_along_worst_axis_1e-16_ohm_m2": 21.5}, "ground_state": {"method": "r²SCAN", "program": "dft", "energy_above_hull_meV_per_atom": 13, "magnetic_order": "none"}, "notes_on_the_results": {"notes": ["The plasma frequency is 5.04 eV in the ab plane and 4.04 along c, with a root mean square of 4.73. On their own k-mesh, these sums have 0.32 states per eV and atom at the Fermi level.", "The resistivity times λ is 15.5 × 10⁻¹⁶ Ω m² in the ab plane and 21.5 along c, with a harmonic mean of 17.1."]}, "run_times": {"this_property": ["r²SCAN single point with band energies, 3 runs (4 atoms, 600 k-points): from 10 s (bands at 100 k-points) to 14 s (bands at 320 k-points) on 4 vCPUs (AMD EPYC), summing to 38 s.", "BoltzTraP2, band interpolation and Boltzmann transport, 2 runs (4 atoms, 3 bands): 7 s (100 irreducible k-points) and 8 s (264 irreducible k-points) on 4 vCPUs (Intel Xeon).", "Together these used 3.5 vCPU-minutes."]}}